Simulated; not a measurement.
{"formula": "CaMnF5", "space_group": "C2/c", "property": "relaxed structure and formation energy", "method": {"name": "r²SCAN+U (U = 1.7 eV on Mn)", "program": "dft", "known_error": "On oxides and halides with a U in our tests, it missed measured formation enthalpies by 0.03 eV per atom and volumes by 1% on average. Its competing phases and elements may have used any of our builds. Put on one zero, their energies agreed within 0.13 meV per atom in nine of ten, but about one magnetic run in fifty ended in another state."}, "notes": ["The hull is built from a list of measured and predicted phases of these elements, in the same method. Most of those were relaxed by a learned potential and then loosely by DFT, which in a few left the potential's cell as it was.", "The energies of the metals with a U, and of O₂, F₂ and Cl₂, each have a shift that is fitted to measured formation enthalpies.", "In our tests on fluorides of Cr and Co, the method favoured the metal's higher valence by about 0.2 eV per metal atom, which bears on the energy above the hull.", "A label such as F1 counts that element's sites, in the structure's order.", "The formation energy is relative to fcc Ca, Mn's fitted energy and F₂'s fitted energy.", "The relaxed crystal is itself among the listed phases, one from the Materials Project.", "In our tests on five chlorides and bromides, the gap in r²SCAN with a U was up to 1.5 eV too narrow. We have tested no fluoride, whose gap may be several eV too narrow.", "r²SCAN+U can choose the wrong magnetic order, or give one to a crystal that really has none."], "caution": "Some of these results are doubtful; see the notes after them.", "structure": {"cell": {"a": 9.008, "b": 6.377, "c": 7.875, "beta": 116.19}, "sites": [["Ca", "4e", 0, 0.4552, 0.25], ["Mn", "4a", 0, 0, 0], ["F", "4e", 0, 0.0947, 0.25], ["F", "8f", 0.0106, 0.2971, 0.9681], ["F", "8f", 0.2253, 0.0166, 0.6168]], "relaxed_in": "r²SCAN+U (U = 1.7 eV on Mn)", "before_relaxation": {"source": "a calculated one from the Materials Project", "space_group": "C2/c", "cell": {"a": 8.99, "b": 6.429, "c": 7.788, "beta": 115.84}, "sites": [["Ca", "4e", 0, 0.4546, 0.25], ["Mn", "4a", 0, 0, 0], ["F", "4e", 0, 0.0931, 0.25], ["F", "8f", 0.0105, 0.2982, 0.9685], ["F", "8f", 0.2243, 0.0163, 0.6161]]}}, "values": {"formation_energy_eV_per_atom": -3.413, "energy_above_hull_meV_per_atom": 0, "band_gap_eV": 2.05, "gap_is_direct": false, "least_direct_gap_eV": 2.19, "density_g_per_cm3": 3.11, "volume_Å3_per_atom": 14.5, "magnetic_order": "antiferromagnetic", "kind_of_order_is_decided_in_this_method": true, "net_moment_μB_per_formula_unit": 0.0, "dimensions_of_bonding": 3, "is_polar": false, "nearest_neighbours_Å": {"Mn–F": 1.82, "Ca–F": 2.23}, "neighbours": {"Ca": "7 F (2 at 2.23, 3 at 2.30 and 2 at 2.48 Å) [distorted CaF₇ pentagonal bipyramid]", "Mn": "6 F (2 at 1.82, 2 at 1.92 and 2 at 2.06 Å) [MnF₆ octahedron, uneven bonds, angles 82 to 98°]", "F1": "2 Mn at 2.06 Å (146° apart) and 1 Ca at 2.30 Å", "F2": "1 Mn at 1.92 Å and 2 Ca at 2.30 and 2.48 Å", "F3": "1 Mn at 1.82 Å and 1 Ca at 2.23 Å"}, "shortest_distances_of_other_pairs_Å": {"Ca–Mn": 3.51, "Mn–Mn": 3.94, "Ca–Ca": 3.98}, "lowest_mixture_of_other_formulas": [{"formula": "MnF3", "space_group": "C2/c", "share_of_atoms": 0.571, "formation_energy_eV_per_atom": -2.774, "structure_is_from": "the Materials Project"}, {"formula": "CaF2", "space_group": "Fm-3m", "share_of_atoms": 0.429, "formation_energy_eV_per_atom": -4.259, "structure_is_from": "the Materials Project"}], "energy_above_that_mixture_meV_per_atom": -3}, "measured": ["Measured at 293 K, in space group P2/c: a = 8.907 Å, b = 6.369 Å, c = 7.830 Å and β = 115.82° (Revue de Chimie Minerale 23, 520, 1986; COD 1518174). The relaxed volume is 1.5% larger. The relaxed crystal is more symmetric than the measured one: its cell's shape differs by strains of up to 0.4%, and its atoms are displaced by up to 0.09 Å. The measured crystal has twice as many atoms in its primitive cell.", "Measured on CaMnF5 (P2/c): volume 14.28 Å³/atom (293 K, diffraction)."], "notes_on_the_results": {"notes": ["A learned potential took the relaxation's first steps, and DFT finished it. Its relaxation looked for no distortion of lower symmetry, except any that an order of spins or orbitals brings. A separate calculation of its harmonic phonons, in the same method, gave an imaginary mode. That may mean that the crystal would distort at 0 K, but in a metal or a magnet it can also be only an error of that calculation. These values are for the structure as given.", "Through its 7 F, Ca shares edges with 2 Ca and 2 Mn, and corners with 4 Mn. Through its 6 F, Mn shares edges with 2 Ca, and corners with 4 Ca and 2 Mn (Mn–F–Mn 146°).", "Another structure of this formula, one from the Materials Project in space group P2_1/c, lies 2 meV per atom above the crystal, which counts as a tie, and has nearly the same volume.", "Occupations of the d shells' natural orbitals, out of 1 for each spin, with U = 1.7 eV on Mn: Mn, majority 1.00, 0.99 × 3, 0.34 and minority 0.21, 0.13, 0.08, 0.07, 0.05.", "The electrons with a U may settle in several states, and this is the lowest that a search found in this cell.", "The band gap is indirect, from the zone-boundary point k = (0.5, 0.5, −0.5) to the zone-boundary point k = (1, 0, 0). The least direct gap lies at the zone-boundary point k = (1, 0, −0.5). Here k is in the reciprocal axes of the conventional cell."]}, "run_times": {"relaxation_and_ground_state": ["r²SCAN+U single point, 12 runs (spin-polarised): from 8 s (14 atoms, 48 k-points, light settings) to 97 s (14 atoms, 192 k-points) on 4 vCPUs, summing to 4.7 min.", "r²SCAN+U single point, 6 runs (spin-polarised): from 8 s (28 atoms, 24 k-points, light settings) to 18 s (14 atoms, 192 k-points) on 16 vCPUs, summing to 80 s.", "r²SCAN+U search for the lowest filling of the orbitals, 2 runs (14 atoms, 15 k-points, spin-polarised, light settings): 17 to 21 s each on 4 vCPUs (Intel Xeon).", "r²SCAN+U relaxation (14 atoms, 48 k-points, spin-polarised, 6 steps): 18 s on 4 vCPUs (AMD EPYC 9R45).", "r²SCAN+U relaxation (14 atoms, 48 k-points, spin-polarised, 8 steps): 10 s on 16 vCPUs (AMD EPYC).", "r²SCAN+U single point with band energies, 2 runs (14 atoms, 192 k-points, spin-polarised): 29 s (bands at 184 k-points) and 32 s (bands at 88 k-points) on 16 vCPUs (AMD EPYC).", "Together these used 63 vCPU-minutes."]}}